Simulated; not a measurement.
{"formula": "NaBaFeAmO6", "space_group": "F-43m", "property": "Bader charges", "method": {"name": "r²SCAN+U (U = 2.5 eV on Fe), with Bader's analysis of the density", "program": "our DFT code", "known_error": "In our tests on over 100 crystals, our DFT code's and VASP's mean charges of an element differed by 0.01 e in the median, and by about 0.3 e at most, in perchlorates, where our DFT code's match a calculation with all the electrons."}, "notes": ["Sites are numbered by element in the order of the structure's list, and are given only where an element's atoms differ by 0.05 e or more.", "A range is over the atoms of one site, which the magnetic order or its distortion makes unlike.", "A Bader charge is not an oxidation state: in a salt it's usually smaller, and in an alloy it also counts how the atoms share the space.", "Our own script averages the atoms' charges, and gives any maximum of the density on a bond between two like atoms of a non-metal or metalloid to those atoms.", "The values leave out spin–orbit coupling.", "The remaining notes are on the crystal's structure and ground state.", "Nearly all the compounds of Am from which the hull is built are copies of like elements' compounds, so a missing competing phase is likelier than usual.", "A partly filled 5f shell has several states in r²SCAN, and a calculation can end in one that is up to 0.1 eV per atom above the lowest, with another gap and another ranking of the magnetic orders. In our tests against measurement, r²SCAN bound trivalent americium too weakly, by about 0.8 eV for each Am atom, and tetravalent by 0.4. So it can make americium divalent where it really isn't.", "The ground state's moments on americium are the spins alone, without the orbital moments that spin–orbit coupling brings. In trivalent americium, the usual kind, the orbital moment cancels the spin, so americium may really have no moment.", "r²SCAN puts the filled 5f levels of americium too high and the empty ones too low, so the real gap may be much wider than r²SCAN's, as it was by 1.5 to 2 eV in our tests of three dioxides.", "r²SCAN+U can choose the wrong magnetic order, or give one to a crystal that really has none."], "caution": "The crystal's structure or ground state is in some doubt; see the notes after the results.", "values": {"mean_charges_e": {"Na": 0.91, "Ba": 1.6, "Fe": 1.96, "Am": 2.46, "O": -1.15}, "charges_of_unlike_sites_e": {"O": {"from": -1.21, "to": -1.13}}, "mean_basin_volumes_Å3": {"Na": 9.5, "Ba": 21.3, "Fe": 7.3, "Am": 13.5, "O": 13.9}}, "structure": {"cell": {"a": 8.146}, "sites": [["Na", "4a", 0, 0, 0], ["Ba", "4b", 0.5, 0.5, 0.5], ["Fe", "4c", 0.25, 0.25, 0.25], ["Am", "4d", 0.75, 0.75, 0.75], ["O", "24g", 0.0049, 0.25, 0.25]], "relaxed_in": "r²SCAN+U (U = 2.5 eV on Fe)", "starting_structure": "a guess, made by putting other elements into another crystal's structure, with its cell estimated from like compounds, by learned potentials and a fit to DFT's volumes"}, "ground_state": {"method": "r²SCAN+U", "program": "our DFT code", "energy_above_hull_meV_per_atom": 64, "magnetic_order": "ferromagnetic"}, "notes_on_the_results": {"notes": ["The remaining notes are on the crystal's structure and ground state.", "A distortion to a lower symmetry strains the crystal by up to 0.4% and shifts atoms by up to 0.07 Å, which is averaged out in the structure that is given."]}, "run_times": {"this_property": ["Our DFT code, r²SCAN+U single point with Bader charges (10 atoms, 7×7×7 k-mesh, spin-polarised): 63 s on 4 vCPUs (Intel Xeon)."]}}